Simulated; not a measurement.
{"formula": "C7H5BrN2", "space_group": "P2_1/c", "property": "relaxed structure and formation energy", "method": {"name": "r²SCAN+rVV10", "program": "dft", "known_error": "On molecular and organic crystals with hydrogen in our tests, none with a Hubbard U, it put 14 formation energies 0.1 eV per atom below their measured enthalpies, and made volumes 5% too small, on average. Its competing phases and elements may have used any of our builds. Put on one zero, their energies agreed within 0.13 meV per atom in nine of ten, but about one magnetic run in fifty ended in another state."}, "notes": ["The hull is built from a list of measured and predicted phases of these elements, in the same method. Most of those were relaxed by a learned potential and then loosely by DFT, which in a few left the potential's cell as it was.", "The formation energy leaves out zero-point energy, which matters with so much hydrogen, and in our tests those of compounds rich in N–H bonds lay 0.06 to 0.19 eV per atom below their measured enthalpies.", "The cohesive energy is relative to free atoms, and not to free molecules.", "An organic compound can lie far above the hull and still keep, since its bonds change only over high barriers.", "The groups are judged by their atoms' distances, and leave out bonds to metals.", "A label such as C1 counts that element's sites, in the structure's order.", "The formation energy is relative to graphite, H₂ molecules, N₂ molecules and solid Br₂.", "Our list of phases has no other structure of this formula, so none was compared.", "In a crystal of molecules, the gap in r²SCAN+rVV10 was typically 35 to 45% narrower than by G₀W₀ in our tests."], "structure": {"cell": {"a": 8.861, "b": 13.166, "c": 5.741, "beta": 103.55}, "sites": [["C", "4e", 0.0492, 0.0943, 0.296], ["C", "4e", 0.0538, 0.1435, 0.5188], ["C", "4e", 0.1028, 0.6558, 0.9645], ["C", "4e", 0.1931, 0.6136, 0.1686], ["C", "4e", 0.1996, 0.1627, 0.6669], ["C", "4e", 0.3101, 0.0888, 0.3553], ["C", "4e", 0.3264, 0.1341, 0.5802], ["H", "4e", 0.1389, 0.5314, 0.4622], ["H", "4e", 0.1434, 0.6902, 0.8197], ["H", "4e", 0.2135, 0.1965, 0.8425], ["H", "4e", 0.3177, 0.6063, 0.2219], ["H", "4e", 0.4114, 0.0677, 0.2908], ["N", "4e", 0.1025, 0.5778, 0.315], ["N", "4e", 0.1717, 0.0677, 0.213], ["Br", "4e", 0.4704, 0.655, 0.7261]], "relaxed_in": "r²SCAN+rVV10", "before_relaxation": {"source": "a measured one from the Crystallography Open Database", "space_group": "P2_1/c", "cell": {"a": 8.908, "b": 13.363, "c": 5.833, "beta": 103.4}, "sites": [["C", "4e", 0.0473, 0.0939, 0.2948], ["C", "4e", 0.0506, 0.1428, 0.5129], ["C", "4e", 0.1054, 0.6553, 0.9747], ["C", "4e", 0.1944, 0.6142, 0.1738], ["C", "4e", 0.1948, 0.1625, 0.6574], ["C", "4e", 0.3067, 0.0882, 0.3561], ["C", "4e", 0.322, 0.1335, 0.5748], ["H", "4e", 0.1364, 0.5481, 0.4545], ["H", "4e", 0.1411, 0.6865, 0.8509], ["H", "4e", 0.2058, 0.1943, 0.806], ["H", "4e", 0.3039, 0.6114, 0.2096], ["H", "4e", 0.3977, 0.0719, 0.3056], ["N", "4e", 0.1033, 0.5772, 0.3167], ["N", "4e", 0.1701, 0.0665, 0.2135], ["Br", "4e", 0.4768, 0.6557, 0.7339]]}}, "values": {"formation_energy_eV_per_atom": 0.017, "energy_above_hull_meV_per_atom": 296, "cohesive_energy_eV_per_atom": 5.1, "band_gap_eV": 3.22, "gap_is_direct": false, "least_direct_gap_eV": 3.24, "density_g_per_cm3": 2.01, "volume_Å3_per_atom": 10.85, "magnetic_order": "none", "covalent_groups_of_non_metals_per_formula_unit": {"C7H5BrN2": 1}, "dimensions_of_bonding": 0, "is_polar": false, "nearest_neighbours_Å": {"H–N": 1.03, "C–H": 1.08, "C–N": 1.33, "C–C": 1.37, "C–Br": 1.9}, "neighbours": {"C1": "2 N at 1.33 and 1.36 Å and 1 C at 1.43 Å", "C2": "3 C (1 at 1.39, 1 at 1.42 and 1 at 1.43 Å)", "C3 and C5": "1 H at 1.08 Å and 2 C at 1.37 to 1.42 Å (C–C–C 106 to 116°)", "C4 and C6": "1 H at 1.08 Å, 1 C at 1.37 to 1.40 Å and 1 N at 1.33 to 1.37 Å (C–C–N 111 to 122°)", "C7": "2 C at 1.38 and 1.40 Å (122° apart) and 1 Br at 1.90 Å", "H1": "1 N at 1.03 Å, facing 1 N at 1.91 Å (N–H···N 170°)", "H2, H3, H4 and H5": "1 C at 1.08 Å", "N1": "1 H at 1.03 Å and 2 C at 1.36 and 1.37 Å (C–N–C 108°)", "N2": "2 C at 1.33 Å (116° apart)", "Br": "1 C at 1.90 Å"}, "lowest_mixture_of_other_formulas": [{"formula": "C", "share_of_atoms": 0.433}, {"formula": "NH4Br", "space_group": "P-43m", "share_of_atoms": 0.4, "formation_energy_eV_per_atom": -0.6, "structure_is_from": "the Materials Project"}, {"formula": "C3H6N6", "space_group": "P2_1/c", "share_of_atoms": 0.167, "formation_energy_eV_per_atom": -0.23}], "energy_above_that_mixture_meV_per_atom": 296}, "measured": ["Measured at 100 K: a = 8.908 Å, b = 13.363 Å, c = 5.833 Å and β = 103.40° (Acta Crystallographica E, 2013; COD 2237569). The relaxed volume is 3.6% smaller. In the measured cell, the relaxed fractional coordinates put every atom but H within 0.07 Å of its measured place, and every H within 0.23 Å. A measured place of H is often rough, above all where it was found with X-rays, which hardly see H and put it too near the atom that it is bonded to."], "notes_on_the_results": {"notes": ["DFT reaches this structure both by itself and after a learned potential has taken the relaxation's first steps. No distortion of lower symmetry was looked for, except any that an order of spins or orbitals brings, so the crystal may be unstable against one.", "The strongest bonds, judged by their lengths, form separate C₇H₅N₂Br groups, and the shortest contact between those is H–N at 1.91 Å. Between atoms other than H it is N–N at 2.93 Å.", "No moments survive from a start with parallel spins.", "The band gap is indirect, from a point near k = (0.18, 0, 0.46) to a point near k = (0.36, 0, 0.38). At their nearest, the two edges' k-points lie 0.13 Å⁻¹ apart. The least direct gap lies at a point near k = (0.28, 0.08, 0.41). Here k is in the reciprocal axes of the conventional cell."]}, "run_times": {"relaxation_and_ground_state": ["The learned potential PET-MAD, first guess at the structure, which DFT may not use (60 atoms): 41 s on 4 vCPUs (AMD EPYC).", "r²SCAN+rVV10 single point, 2 runs (60 atoms, spin-polarised): 16 s (20 k-points) and 18 s (12 k-points) on 16 vCPUs (AMD EPYC).", "r²SCAN+rVV10 relaxation, 5 runs (60 atoms): from 11 s (20 k-points, 2 steps) to 32 s (12 k-points, 15 steps) on 16 vCPUs (AMD EPYC), summing to 1.8 min.", "r²SCAN+rVV10 single point with band energies, 3 runs (60 atoms, 20 k-points): from 15 s (bands at 35 k-points) to 31 s (bands at 59 k-points) on 16 vCPUs, summing to 72 s.", "Together these used 60 vCPU-minutes."]}}